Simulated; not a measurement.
{"formula": "Sm3ReO7", "space_group": "Amm2", "property": "a calculation that gave no result", "of": {"calculation": "a slab", "settings": {"faces": 3, "most_electrons": 3000, "hybrid_electrons": 1200, "states": true, "thickness": 12, "hybrid": true}, "face": "(1 1 0)", "cut": "2 of 2"}, "method": {"name": "a slab, for the crystal as relaxed in r²SCAN", "program": "our DFT code"}, "notes": ["The remaining notes are on the crystal's structure and ground state.", "Sm is calculated as trivalent, with its 4f electrons held in the core, so their moment and levels are left out. Its PAW file is pslibrary's, regenerated with an added f projector that was set by agreement with VASP.", "Sm's empty 4f level may really lie below the conduction band, and narrow the gap.", "r²SCAN can choose the wrong magnetic order, or give one to a crystal that really has none."], "caution": "Some of these results are doubtful; see the notes after them.", "structure": {"cell": {"a": 7.507, "b": 10.676, "c": 7.527}, "sites": [["Sm", "4c", 0.2469, 0, 0], ["Sm", "4d", 0, 0.2209, 0.3373], ["Sm", "4e", 0.5, 0.2257, 0.7416], ["Re", "4c", 0.2523, 0, 0.541], ["O", "2a", 0, 0, 0.4603], ["O", "2b", 0.5, 0, 0.6361], ["O", "4d", 0, 0.1341, 0.0625], ["O", "4e", 0.5, 0.1314, 0.0186], ["O", "8f", 0.2126, 0.1245, 0.7367], ["O", "8f", 0.2918, 0.1324, 0.377]], "relaxed_in": "r²SCAN", "starting_structure": "a calculated one from the Materials Project"}, "ground_state": {"method": "r²SCAN", "program": "our DFT code", "energy_above_hull_meV_per_atom": 29, "magnetic_order_without_4f_moments": "antiferromagnetic"}, "notes_on_the_results": {"notes": ["Those differ slightly, which adds to the error of any difference between the runs, and can by itself fail a check.", "The slab of (1 1 0) gave no values. A run needed more time or memory than it was given.", "The remaining notes are on the crystal's structure and ground state.", "The crystal's relaxation began in space group Cmcm with 22 atoms in the primitive cell, and didn't keep that symmetry.", "Without a U, the gap in r²SCAN of a compound with moments on an open d shell can be several times too narrow.", "The ground state leaves out spin–orbit coupling, which is strong on Re, and can change or remove the moments, and with them the order and any gap."]}, "run_times": {"this_calculation": ["The learned potential PET-OMat, first guess at the structure, which DFT may not use (44 atoms): 9 s on 4 vCPUs (AMD EPYC).", "The learned potential PET-OMat, screening and relaxations of candidate slabs, 6 runs: from 8 s (at most 96 atoms) to 12 min (at most 200 atoms, 9 faces) on 16 vCPUs, summing to 24 min.", "Our DFT code, r²SCAN single point, 17 runs (spin-polarised): from 99 s (44 atoms, 60 k-points) to 52 min (220 atoms, 10 k-points, cell with vacuum) on 16 vCPUs, summing to 4.5 h.", "Our DFT code, r²SCAN single point, 9 runs (spin-polarised): from 13 min (132 atoms, 36 k-points, cell with vacuum) to 65 min (220 atoms, 27 k-points, cell with vacuum) on 32 vCPUs (Intel Xeon), summing to 5.3 h.", "Our DFT code, r²SCAN relaxation in a fixed cell, 5 runs (spin-polarised, cell with vacuum): from 4.9 min (88 atoms, 8 k-points, 14 steps) to 31 min (88 atoms, 8 k-points, 15 steps) on 16 vCPUs, summing to 97 min.", "Our DFT code, r²SCAN relaxation in a fixed cell, 4 runs (spin-polarised, cell with vacuum): from 29 min (132 atoms, 12 k-points, 8 steps) to 39 min (176 atoms, 18 k-points, 14 steps) on 32 vCPUs (Intel Xeon), summing to 2.4 h.", "Our DFT code, r²SCAN single point with band energies, 2 runs (176 atoms, 45 k-points, bands at 17 k-points, spin-polarised, cell with vacuum): 36 to 42 min each on 32 vCPUs (Intel Xeon).", "Our DFT code, r²SCAN single point with band energies (22 atoms, 36 k-points, bands at 1 k-point, spin-polarised): 52 s on 4 vCPUs (Intel Xeon).", "Our DFT code, r²SCAN single point with band energies (22 atoms, 64 k-points, bands at 1 k-point, spin-polarised): 27 s on 16 vCPUs (Intel Xeon).", "Our DFT code, HSE06 single point with band energies (22 atoms, 36 k-points, bands at 2 k-points, spin-polarised): 7.2 min on 16 vCPUs (Intel Xeon).", "Our DFT code, HSE06 single point, unfinished (88 atoms, 8 k-points, spin-polarised, cell with vacuum): 13 h on 32 vCPUs (Intel Xeon).", "Our DFT code, r²SCAN single point (264 atoms, 8 k-points, spin-polarised, cell with vacuum): 1.7 h on 32 vCPUs (Intel Xeon).", "Our DFT code, r²SCAN single point, out of memory, 2 runs (264 atoms, 24 k-points, spin-polarised, cell with vacuum): 16 to 18 s each on 16 vCPUs (Intel Xeon).", "Our DFT code, HSE06 single point, out of memory (132 atoms, 8 k-points, spin-polarised, cell with vacuum): 2.1 min on 16 vCPUs (Intel Xeon).", "Together these used 848 vCPU-hours."]}}